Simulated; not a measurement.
{"material": "amorphous SiO₂/largely crystalline HfO₂ with an oxide layer of 75% Ge and 25% Pm", "family": "dipole layers between amorphous silica and largely crystalline hafnia", "design": {"dopant": "Ge", "codopant": "Pm", "share": 25}, "added_cations_1e14_per_cm2": {"Ge": 5.44, "Pm": 1.81}, "method": "Learned potentials made this structure. NEP89 quenched the two films, and PET-MAD relaxed them, and then, with every mass set to 25 u, melted the middle of the stack at 5000 K, held it at 3200 K for 4.5 ps, cooled it to 1400 K in 9 ps and then to 100 K, and relaxed it. r²SCAN in our DFT code at 500 eV (PAW, Γ point, dipole correction) then relaxed it for up to 12 steps, towards 0.12 eV/Å. Atoms tagged 0 stayed where the potentials put them, and those tagged 2 moved as one body. The undoped stacks' and crystalline oxides' values were calculated beforehand in our DFT code, with the same PAW files. A threshold shift is the vacuum step of a blank, which is the same stack with a layer of HfO₂, less this stack's. The learned potential is poor for open 4f shells, so it melted La in place of Pm, and only the DFT relaxation tells the two apart. There Pm is trivalent, with its 4f electrons held in the core, so their levels are left out of the gap.", "check_against_measurements": "This method missed its check: for six elements, differences between mean shifts were 0.32 V off, where 0.25 was allowed and predicting no change gives 0.44. That supports a large change's direction, and not its size. The other quantities are unchecked. No measured shift was compared for Ge. No measured shift was compared for Pm.", "limits": "There is no silicon channel, gate metal or fixed charge, and the layer was put at the interface by hand. The potentials have no explicit long-range electrostatics. PET-MAD's energies favour large dipoles more than r²SCAN's do, so it probably exaggerates differences between layers. The slab's free faces can set its gap. The melt's height is fixed by an assumed volume for each oxide, which the added thickness mostly repeats.", "note": "This is one small glass. Its step scatters from glass to glass by 0.6 to 1.2 V, depending on the layer, so only the mean of many is a prediction. A state's shares are as our DFT code divides it among the atoms, and another division would give other shares.", "caution": "Some of these results are doubtful; see the notes after them.", "zero_of_the_shifts": "The blank only adds HfO₂ to HfO₂, which should shift nothing, yet its vacuum step lies 0.26 ± 0.05 V from that of the stack with no layer, for an unknown cause. So the zero of these shifts is unsure by about that much, and those from the blank were mostly more negative than the measured ones. This layer's mean shift is negative from the blank and positive from the stack with no layer, so the calculation doesn't show which way it moves a threshold.", "threshold_shift_of_all_cells_V": {"mean": -0.128, "standard_error": 0.075, "cells": 126, "mean_from_the_stack_with_no_layer": 0.147}, "r2SCAN": {"vacuum_step_hafnia_less_silica_eV": -1.701, "slab_gap_eV": 3.962, "highest_filled_state_shares": {"O": 0.95, "Si": 0.0, "Hf": 0.02, "Ge": 0.03, "Pm": 0.0}, "lowest_empty_state_shares": {"O": 0.57, "Si": 0.02, "Hf": 0.2, "Ge": 0.16, "Pm": 0.06}, "threshold_shift_V": 0.021, "largest_force_left_eV_per_angstrom": 0.094, "dopants": {"Ge": {"effective_coordination_number": 4.19, "oxygen_bond_angstrom": 1.784, "share_of_its_oxygens_on_Si": 0.26, "share_of_its_oxygens_on_Hf": 0.61}, "Pm": {"effective_coordination_number": 5.0, "oxygen_bond_angstrom": 2.388, "share_of_its_oxygens_on_Si": 0.0, "share_of_its_oxygens_on_Hf": 0.82}}, "Si_O_Si_bridges": 43, "oxygens_on_one_Si": 10, "O_O_bonds": 0}, "structure_from_the_learned_potentials": {"cell_angstrom": [10.5, 10.5, 29.0], "elements": "O O Si O O Si O Si Si O O O Si O O O O O O O O O O Si O O O O O Si Si O Si Si O O O O Si O O O O Si Si O Si Si Si O O Si Si O Si O O O Si O O O Si O Si O O Si O O O Si O O Hf O O O Hf O Hf O O O O O O Hf O O Hf O O O O O Hf O Hf O Hf O Hf O Hf Hf O Hf Hf Hf O Hf O O Hf O O Hf O Hf O Hf O O O O O O O O Hf Hf O Hf O O O O Hf O Hf O O O O O Ge Ge O O O Pm O O Ge O O Ge O O Ge O O Ge O O Pm", "tags": "10111001000001111011110001100110010111100010001010000010110100100001101012122121121112211211112112221122221222212121212211221221111211122221121211111111111111111111111", "positions_angstrom": [[6.862, 7.606, 11.161], [4.267, 9.809, 8.635], [3.41, 1.899, 11.537], [8.824, 5.569, 13.001], [1.976, 2.298, 12.277], [1.011, 0.326, 6.587], [6.202, 9.382, 6.714], [8.736, 0.386, 11.795], [4.406, 6.244, 7.056], [1.91, 1.123, 5.486], [3.037, 5.492, 7.447], [6.726, 3.792, 5.026], [10.164, 8.204, 6.475], [1.247, 6.598, 9.584], [4.316, 3.246, 11.638], [9.097, 7.832, 14.894], [8.675, 4.072, 10.844], [7.624, 4.59, 7.445], [0.078, 8.602, 12.276], [10.254, 1.002, 11.716], [4.373, 0.969, 12.45], [3.05, 1.151, 10.102], [8.337, 10.475, 7.705], [10.288, 6.881, 9.016], [7.386, 8.302, 8.753], [1.763, 3.984, 9.17], [8.452, 9.712, 10.72], [5.408, 3.419, 7.308], [9.9, 5.67, 8.01], [1.621, 8.861, 11.8], [5.818, 7.705, 12.366], [10.489, 1.35, 7.293], [3.357, 1.663, 6.013], [1.634, 5.181, 10.24], [8.288, 2.269, 6.373], [10.005, 3.292, 12.958], [3.064, 5.457, 10.881], [3.065, 5.174, 13.525], [8.001, 8.235, 10.233], [9.252, 4.658, 5.523], [2.946, 2.609, 7.294], [0.332, 9.541, 5.862], [2.002, 9.238, 10.251], [2.288, 4.052, 7.622], [7.985, 3.82, 6.054], [8.599, 2.178, 9.009], [7.84, 2.832, 10.262], [4.647, 9.438, 7.094], [2.785, 10.274, 9.224], [0.233, 6.815, 5.84], [1.908, 10.267, 7.812], [6.268, 4.406, 8.298], [8.918, 1.454, 7.611], [4.84, 5.424, 5.69], [9.621, 4.558, 12.044], [10.433, 8.205, 8.089], [2.413, 7.538, 12.322], [6.502, 3.604, 9.693], [7.622, 9.087, 7.368], [9.216, 7.155, 10.187], [4.16, 0.255, 6.24], [5.475, 5.844, 8.265], [0.479, 2.005, 12.786], [4.175, 7.852, 6.846], [10.364, 5.351, 6.478], [8.543, 8.26, 6.315], [1.026, 4.237, 6.621], [3.253, 6.2, 12.287], [4.912, 6.326, 12.334], [4.233, 2.712, 5.096], [7.717, 1.643, 11.404], [5.255, 3.833, 5.712], [8.127, 4.448, 19.967], [6.774, 0.745, 23.913], [7.332, 2.586, 19.865], [6.777, 4.244, 23.923], [1.523, 0.743, 23.914], [1.036, 2.594, 18.098], [2.818, 9.485, 23.545], [3.84, 9.82, 14.894], [7.048, 6.049, 19.945], [9.544, 2.492, 22.154], [5.743, 0.706, 20.364], [3.731, 2.715, 19.047], [4.717, 2.74, 14.605], [9.215, 7.744, 23.966], [6.822, 5.991, 21.962], [4.735, 4.158, 13.365], [5.585, 4.173, 20.243], [6.819, 9.494, 21.956], [1.421, 6.011, 19.811], [0.465, 0.814, 20.243], [2.842, 7.636, 19.696], [5.638, 7.795, 20.318], [6.823, 2.501, 21.96], [0.758, 4.155, 20.364], [7.795, 6.383, 14.466], [1.571, 5.989, 21.962], [2.821, 2.488, 23.547], [6.775, 7.746, 23.915], [7.132, 9.505, 19.802], [9.003, 2.687, 18.488], [8.07, 9.491, 23.54], [4.291, 9.487, 22.154], [0.157, 0.742, 22.44], [8.071, 2.49, 23.544], [6.625, 7.73, 13.74], [8.071, 5.991, 23.547], [2.819, 5.986, 23.549], [0.156, 7.741, 22.441], [3.964, 7.738, 23.972], [5.833, 2.35, 16.192], [3.969, 4.237, 23.974], [9.886, 3.753, 16.082], [5.405, 7.739, 22.444], [0.395, 7.738, 20.267], [4.293, 5.989, 22.161], [9.698, 0.69, 18.576], [1.522, 7.738, 23.917], [0.16, 4.242, 22.444], [3.027, 5.21, 18.91], [1.789, 9.398, 19.759], [9.215, 0.739, 23.965], [9.542, 9.493, 22.148], [6.038, 5.19, 14.762], [3.963, 0.733, 23.967], [1.573, 2.498, 21.96], [5.724, 9.495, 18.374], [3.218, 9.56, 18.111], [2.937, 0.614, 20.033], [4.459, 7.902, 18.481], [5.41, 4.241, 22.448], [5.094, 4.161, 17.031], [4.538, 0.734, 18.715], [4.363, 1.184, 16.759], [4.295, 2.491, 22.16], [1.569, 9.49, 21.958], [9.218, 4.24, 23.967], [5.404, 0.739, 22.442], [8.382, 9.739, 18.131], [1.882, 2.401, 19.91], [1.526, 4.241, 23.922], [0.077, 5.519, 18.181], [9.543, 5.992, 22.158], [2.177, 10.062, 12.718], [7.704, 2.129, 15.361], [9.93, 9.053, 13.889], [5.715, 5.837, 16.514], [8.675, 10.231, 13.317], [8.127, 7.622, 19.478], [8.266, 0.774, 20.091], [9.442, 7.869, 17.478], [7.46, 6.337, 16.532], [0.572, 9.613, 18.18], [4.507, 4.315, 18.803], [5.622, 5.973, 18.486], [4.81, 8.922, 12.198], [3.886, 10.008, 13.225], [4.533, 7.116, 16.589], [6.28, 2.115, 18.228], [9.459, 2.116, 15.48], [0.659, 9.256, 15.07], [0.338, 1.546, 14.36], [10.239, 3.805, 17.83], [9.982, 0.906, 16.592], [0.528, 4.997, 11.399], [2.059, 0.145, 16.086]]}, "structure_after_r2SCAN": {"cell_angstrom": [10.5, 10.5, 29.0], "elements": "O O Si O O Si O Si Si O O O Si O O O O O O O O O O Si O O O O O Si Si O Si Si O O O O Si O O O O Si Si O Si Si Si O O Si Si O Si O O O Si O O O Si O Si O O Si O O O Si O O Hf O O O Hf O Hf O O O O O O Hf O O Hf O O O O O Hf O Hf O Hf O Hf O Hf Hf O Hf Hf Hf O Hf O O Hf O O Hf O Hf O Hf O O O O O O O O Hf Hf O Hf O O O O Hf O Hf O O O O O Ge Ge O O O Pm O O Ge O O Ge O O Ge O O Ge O O Pm", "tags": "10111001000001111011110001100110010111100010001010000010110100100001101012122121121112211211112112221122221222212121212211221221111211122221121211111111111111111111111", "positions_angstrom": [[6.879, 7.469, 11.096], [4.267, 9.809, 8.635], [3.51, 1.892, 11.48], [9.005, 5.543, 13.01], [2.071, 2.301, 12.172], [1.011, 0.326, 6.587], [6.202, 9.382, 6.714], [8.821, 0.355, 11.793], [4.406, 6.244, 7.056], [1.91, 1.123, 5.486], [3.037, 5.492, 7.447], [6.726, 3.792, 5.026], [10.164, 8.204, 6.475], [1.248, 6.581, 9.59], [4.431, 3.231, 11.602], [9.253, 7.873, 14.908], [8.706, 4.036, 10.894], [7.624, 4.59, 7.445], [0.176, 8.562, 12.257], [10.337, 0.959, 11.595], [4.46, 0.952, 12.398], [3.105, 1.138, 10.064], [8.337, 10.475, 7.705], [10.288, 6.881, 9.016], [7.386, 8.302, 8.753], [1.783, 3.971, 9.166], [8.43, 9.657, 10.778], [5.408, 3.419, 7.308], [9.9, 5.67, 8.01], [1.713, 8.796, 11.768], [5.876, 7.662, 12.322], [10.489, 1.35, 7.293], [3.357, 1.663, 6.013], [1.678, 5.17, 10.234], [8.288, 2.269, 6.373], [10.111, 3.188, 12.941], [3.12, 5.431, 10.861], [3.178, 5.059, 13.515], [8.003, 8.198, 10.229], [9.252, 4.658, 5.523], [2.946, 2.609, 7.294], [0.332, 9.541, 5.862], [2.052, 9.187, 10.215], [2.288, 4.052, 7.622], [7.985, 3.82, 6.054], [8.599, 2.178, 9.009], [7.864, 2.814, 10.279], [4.647, 9.438, 7.094], [2.796, 10.262, 9.213], [0.233, 6.815, 5.84], [1.908, 10.267, 7.812], [6.268, 4.406, 8.298], [8.918, 1.454, 7.611], [4.84, 5.424, 5.69], [9.72, 4.476, 12.059], [10.433, 8.205, 8.089], [2.499, 7.475, 12.324], [6.538, 3.609, 9.695], [7.622, 9.087, 7.368], [9.236, 7.147, 10.19], [4.16, 0.255, 6.24], [5.475, 5.844, 8.265], [0.601, 1.921, 12.68], [4.175, 7.852, 6.846], [10.364, 5.351, 6.478], [8.543, 8.26, 6.315], [1.026, 4.237, 6.621], [3.319, 6.12, 12.296], [4.976, 6.282, 12.365], [4.233, 2.712, 5.096], [7.785, 1.612, 11.419], [5.255, 3.833, 5.712], [8.618, 4.175, 19.86], [7.318, 0.471, 23.816], [7.808, 2.308, 19.748], [7.321, 3.97, 23.826], [2.067, 0.469, 23.816], [1.551, 2.382, 17.994], [3.362, 9.211, 23.447], [4.015, 9.687, 14.776], [7.564, 5.78, 19.838], [10.088, 2.219, 22.056], [6.242, 0.443, 20.256], [4.217, 2.471, 19.005], [5.08, 2.688, 14.55], [9.759, 7.471, 23.868], [7.366, 5.717, 21.864], [4.906, 4.116, 13.334], [6.096, 3.907, 20.146], [7.363, 9.221, 21.858], [1.904, 5.753, 19.714], [0.958, 0.528, 20.124], [3.33, 7.394, 19.66], [6.167, 7.535, 20.226], [7.367, 2.227, 21.862], [1.269, 3.89, 20.269], [7.96, 6.454, 14.371], [2.115, 5.715, 21.864], [3.365, 2.215, 23.45], [7.319, 7.472, 23.817], [7.604, 9.233, 19.685], [9.504, 2.409, 18.434], [8.614, 9.217, 23.442], [4.835, 9.213, 22.056], [0.701, 0.469, 22.342], [8.615, 2.217, 23.446], [6.735, 7.773, 13.661], [8.615, 5.718, 23.449], [3.363, 5.712, 23.451], [0.7, 7.468, 22.343], [4.508, 7.465, 23.874], [6.182, 2.095, 16.088], [4.513, 3.963, 23.876], [10.312, 3.528, 16.034], [5.949, 7.465, 22.346], [0.893, 7.48, 20.183], [4.837, 5.715, 22.063], [10.147, 0.4, 18.477], [2.066, 7.464, 23.819], [0.704, 3.968, 22.346], [3.533, 4.992, 18.835], [2.25, 9.131, 19.657], [9.759, 0.465, 23.867], [10.086, 9.219, 22.051], [6.288, 5.162, 14.654], [4.507, 0.46, 23.869], [2.117, 2.225, 21.863], [6.165, 9.234, 18.282], [3.642, 9.289, 18.006], [3.424, 0.34, 19.932], [4.913, 7.637, 18.428], [5.954, 3.967, 22.35], [5.562, 3.915, 16.964], [4.999, 0.471, 18.613], [4.701, 0.959, 16.677], [4.839, 2.217, 22.063], [2.113, 9.216, 21.86], [9.762, 3.966, 23.87], [5.948, 0.465, 22.344], [8.816, 9.482, 17.995], [2.361, 2.128, 19.811], [2.07, 3.968, 23.824], [0.537, 5.289, 18.106], [10.087, 5.718, 22.06], [2.28, 10.024, 12.636], [8.079, 1.932, 15.327], [10.14, 9.056, 13.896], [6.11, 5.614, 16.457], [8.872, 10.235, 13.332], [8.63, 7.344, 19.316], [8.746, 0.49, 19.993], [9.839, 7.632, 17.335], [7.843, 6.168, 16.422], [1.001, 9.298, 18.056], [4.989, 4.06, 18.733], [6.104, 5.732, 18.407], [4.885, 8.881, 12.069], [3.984, 9.962, 13.12], [4.903, 6.87, 16.558], [6.727, 1.842, 18.107], [9.824, 1.922, 15.429], [0.948, 9.09, 15.01], [0.566, 1.363, 14.215], [10.717, 3.563, 17.756], [10.45, 0.718, 16.518], [0.607, 4.939, 11.406], [2.384, -0.168, 16.149]]}, "notes_on_the_results": {"known_limit": "Where our DFT code holds a lanthanide's 4f shell in the core, it uses pslibrary's PAW files with an added f projector. That projector was set by agreement with VASP, so a repeat in VASP isn't wholly independent. "}, "run_times": ["melt and quench of 2 cells with the learned potential PET-MAD, 64 runs (167 atoms): 2,065 to 4,726 s each on 4 vCPUs (AMD EPYC, Intel Xeon).", "r²SCAN relaxation in our DFT code, 127 runs (167 atoms): 105 to 1,175 s each on 16 vCPUs (AMD EPYC, Intel Xeon).", "HSE06 single point in our DFT code, 4 runs (167 atoms): 451 to 855 s each on 16 vCPUs (AMD EPYC)."]}